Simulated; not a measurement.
{"material": "amorphous SiO₂/largely crystalline HfO₂ with an oxide layer of 75% Sn and 25% Tm", "family": "dipole layers between amorphous silica and largely crystalline hafnia", "design": {"dopant": "Sn", "codopant": "Tm", "share": 25}, "added_cations_1e14_per_cm2": {"Sn": 5.44, "Tm": 1.81}, "method": "Learned potentials made this structure. NEP89 quenched the two films, and PET-MAD relaxed them, and then, with every mass set to 25 u, melted the middle of the stack at 5000 K, held it at 3200 K for 4.5 ps, cooled it to 1400 K in 9 ps and then to 100 K, and relaxed it. r²SCAN in our DFT code at 500 eV (PAW, Γ point, dipole correction) then relaxed it for up to 12 steps, towards 0.12 eV/Å. Atoms tagged 0 stayed where the potentials put them, and those tagged 2 moved as one body. The undoped stacks' and crystalline oxides' values were calculated beforehand in our DFT code, with the same PAW files. A threshold shift is the vacuum step of a blank, which is the same stack with a layer of HfO₂, less this stack's. The learned potential is poor for open 4f shells, so it melted Lu in place of Tm, and only the DFT relaxation tells the two apart. There Tm is trivalent, with its 4f electrons held in the core, so their levels are left out of the gap.", "check_against_measurements": "This method missed its check: for six elements, differences between mean shifts were 0.32 V off, where 0.25 was allowed and predicting no change gives 0.44. That supports a large change's direction, and not its size. The other quantities are unchecked. No measured shift was compared for Sn. No measured shift was compared for Tm.", "limits": "There is no silicon channel, gate metal or fixed charge, and the layer was put at the interface by hand. The potentials have no explicit long-range electrostatics. PET-MAD's energies favour large dipoles more than r²SCAN's do, so it probably exaggerates differences between layers. The slab's free faces can set its gap. The melt's height is fixed by an assumed volume for each oxide, which the added thickness mostly repeats.", "note": "This is one small glass. Its step scatters from glass to glass by 0.6 to 1.2 V, depending on the layer, so only the mean of many is a prediction. A state's shares are as our DFT code divides it among the atoms, and another division would give other shares.", "caution": "Some of these results are doubtful; see the notes after them.", "zero_of_the_shifts": "The blank only adds HfO₂ to HfO₂, which should shift nothing, yet its vacuum step lies 0.26 ± 0.05 V from that of the stack with no layer, for an unknown cause. So the zero of these shifts is unsure by about that much, and those from the blank were mostly more negative than the measured ones. This layer's mean shift is negative from the blank and positive from the stack with no layer, so the calculation doesn't show which way it moves a threshold.", "threshold_shift_of_all_cells_V": {"mean": -0.07, "standard_error": 0.075, "cells": 117, "mean_from_the_stack_with_no_layer": 0.19}, "r2SCAN": {"vacuum_step_hafnia_less_silica_eV": -1.156, "slab_gap_eV": 1.942, "highest_filled_state_shares": {"O": 0.95, "Si": 0.0, "Hf": 0.05, "Sn": 0.0, "Tm": 0.0}, "lowest_empty_state_shares": {"O": 0.54, "Si": 0.02, "Hf": 0.03, "Sn": 0.41, "Tm": 0.0}, "threshold_shift_V": -0.195, "largest_force_left_eV_per_angstrom": 2.628, "dopants": {"Sn": {"effective_coordination_number": 4.47, "oxygen_bond_angstrom": 2.006, "share_of_its_oxygens_on_Si": 0.36, "share_of_its_oxygens_on_Hf": 0.45}, "Tm": {"effective_coordination_number": 4.87, "oxygen_bond_angstrom": 2.183, "share_of_its_oxygens_on_Si": 0.3, "share_of_its_oxygens_on_Hf": 0.8}}, "Si_O_Si_bridges": 41, "oxygens_on_one_Si": 14, "O_O_bonds": 0}, "structure_from_the_learned_potentials": {"cell_angstrom": [10.5, 10.5, 29.0], "elements": "O O O O Si O O Si O Si O Si O O O O O Si Si O O Si Si Si O Si O O O Si O O O Si Si O O O Si O Si O O Si O Si O O Si O O O O O Si O O O O O O Si O Si Si O O O Si O O Si O O Hf O O O O O Hf O Hf Hf O O O Hf Hf O Hf Hf O O Hf Hf O O O O O O O O O Hf O O Hf Hf O O O O O O O Hf O O O Hf Hf Hf O Hf Hf O O O Hf O O O Hf O O O Hf O Hf O Hf O O O O O O O Sn O O Tm O Sn Sn O O O O O Sn Sn O Tm Sn", "tags": "11101010110011101010101001111111010100000111000000000001100111001111000111221212221211212222211111112212122121221211212111211122221221122111212211111111111111111111111", "positions_angstrom": [[3.753, 5.484, 11.757], [7.65, 7.693, 9.926], [9.795, 2.65, 11.827], [5.884, 2.443, 5.44], [0.613, 3.051, 10.967], [0.564, 1.267, 5.355], [4.498, 1.778, 11.962], [8.22, 1.629, 8.24], [9.095, 5.948, 8.871], [4.293, 5.11, 10.278], [4.979, 0.571, 7.206], [3.121, 4.092, 7.623], [7.706, 7.749, 12.581], [0.656, 9.39, 9.824], [1.128, 0.562, 12.073], [8.508, 2.124, 5.201], [0.228, 4.433, 10.211], [9.2, 8.319, 5.818], [1.52, 8.272, 8.991], [8.0, 7.351, 5.212], [5.614, 1.025, 9.715], [5.835, 0.018, 8.459], [8.001, 6.825, 11.309], [1.862, 1.843, 8.718], [3.276, 1.653, 5.572], [4.462, 7.774, 8.984], [8.369, 2.05, 9.755], [3.254, 4.921, 9.018], [6.955, 6.113, 16.017], [10.297, 5.925, 9.944], [6.787, 3.484, 15.907], [1.035, 6.806, 9.445], [7.012, 6.582, 7.489], [5.525, 2.477, 16.13], [3.934, 6.487, 6.11], [3.064, 8.408, 9.517], [9.583, 1.3, 7.437], [5.411, 6.386, 5.416], [4.66, 1.943, 6.39], [0.157, 7.94, 5.168], [6.974, 6.236, 5.887], [9.651, 6.647, 11.29], [3.213, 1.846, 9.59], [8.673, 1.59, 11.276], [1.915, 0.639, 7.626], [9.534, 1.0, 5.834], [1.792, 3.168, 7.755], [2.84, 7.321, 5.251], [8.152, 7.243, 8.449], [7.395, 0.229, 8.052], [2.162, 9.77, 5.365], [4.149, 7.168, 7.552], [7.429, 4.682, 5.569], [3.195, 5.057, 6.335], [1.643, 8.293, 5.748], [5.566, 7.277, 14.043], [5.027, 6.568, 9.923], [9.048, 9.944, 5.567], [7.467, 2.858, 7.482], [7.475, 5.307, 11.466], [5.081, 3.677, 10.285], [6.763, 8.375, 13.795], [4.41, 3.12, 7.479], [1.981, 0.748, 5.981], [4.594, 2.102, 10.407], [0.668, 1.916, 9.778], [5.521, 8.987, 8.814], [1.978, 3.311, 11.73], [7.337, 3.072, 5.874], [9.196, 7.953, 7.421], [1.437, 8.235, 7.345], [0.223, 9.952, 11.325], [9.543, 1.06, 19.331], [9.319, 8.961, 17.798], [2.139, 0.497, 23.404], [0.387, 6.896, 23.828], [0.946, 6.649, 16.636], [2.142, 9.744, 21.819], [4.258, 0.402, 19.642], [5.64, 9.751, 21.816], [9.138, 0.498, 23.402], [5.64, 7.224, 22.017], [2.426, 9.786, 19.571], [5.639, 0.501, 23.4], [3.896, 8.419, 20.221], [5.442, 1.262, 15.106], [5.639, 1.974, 22.01], [5.617, 1.998, 19.594], [7.39, 8.338, 22.3], [7.39, 4.455, 23.773], [5.639, 5.75, 23.405], [0.391, 3.083, 22.302], [3.89, 4.454, 23.776], [0.473, 3.435, 20.107], [0.512, 7.306, 18.498], [4.606, 0.534, 13.454], [3.966, 3.232, 20.163], [5.886, 8.619, 17.867], [1.598, 6.466, 12.719], [1.698, 0.81, 18.605], [0.389, 4.453, 23.773], [9.14, 7.219, 22.007], [1.968, 3.467, 17.895], [7.392, 6.898, 23.827], [2.315, 8.583, 17.914], [7.39, 3.088, 22.299], [2.139, 7.216, 22.013], [2.535, 8.372, 14.776], [3.888, 8.336, 22.304], [8.559, 4.57, 19.539], [7.39, 9.705, 23.775], [0.388, 9.703, 23.77], [7.281, 3.061, 20.219], [2.139, 1.966, 22.012], [9.187, 0.051, 11.24], [3.453, 5.857, 14.554], [3.887, 6.896, 23.832], [6.25, 6.717, 17.678], [9.14, 1.969, 22.012], [7.746, 8.65, 15.044], [1.446, 3.841, 14.526], [2.286, 4.313, 19.637], [3.889, 3.087, 22.301], [5.358, 5.274, 15.129], [6.939, 5.514, 19.048], [0.318, 2.205, 18.396], [2.139, 5.747, 23.405], [5.639, 4.502, 21.818], [3.889, 1.646, 23.828], [3.891, 9.705, 23.777], [8.883, 9.806, 19.652], [7.388, 1.648, 23.825], [9.137, 9.747, 21.817], [0.131, 2.095, 16.352], [5.641, 9.352, 19.663], [9.14, 4.496, 21.815], [0.389, 1.644, 23.831], [9.628, 6.196, 19.232], [2.743, 7.279, 16.398], [6.97, 0.399, 19.551], [9.139, 5.749, 23.399], [9.104, 3.589, 17.876], [0.39, 8.333, 22.299], [2.142, 4.495, 21.82], [3.381, 9.559, 12.719], [5.764, 4.332, 13.464], [0.118, 9.649, 15.021], [4.286, 3.518, 15.797], [0.386, 8.779, 12.459], [4.44, 6.23, 16.991], [8.77, 2.909, 15.981], [8.93, 3.89, 14.248], [7.413, 8.433, 20.225], [2.244, 2.613, 15.875], [8.079, 1.045, 16.146], [7.529, 3.864, 12.871], [1.642, 10.028, 13.786], [6.066, 9.704, 13.229], [1.99, 6.166, 19.203], [5.441, 2.111, 17.69], [0.426, 8.81, 20.034], [2.808, 0.927, 14.594], [10.356, 7.096, 13.623], [2.39, 4.69, 13.11], [7.411, 1.99, 12.199], [3.605, 7.477, 13.043], [8.973, 9.834, 16.022]]}, "structure_after_r2SCAN": {"cell_angstrom": [10.5, 10.5, 29.0], "elements": "O O O O Si O O Si O Si O Si O O O O O Si Si O O Si Si Si O Si O O O Si O O O Si Si O O O Si O Si O O Si O Si O O Si O O O O O Si O O O O O O Si O Si Si O O O Si O O Si O O Hf O O O O O Hf O Hf Hf O O O Hf Hf O Hf Hf O O Hf Hf O O O O O O O O O Hf O O Hf Hf O O O O O O O Hf O O O Hf Hf Hf O Hf Hf O O O Hf O O O Hf O O O Hf O Hf O Hf O O O O O O O Sn O O Tm O Sn Sn O O O O O Sn Sn O Tm Sn", "tags": "11101010110011101010101001111111010100000111000000000001100111001111000111221212221211212222211111112212122121221211212111211122221221122111212211111111111111111111111", "positions_angstrom": [[3.424, 5.443, 11.717], [7.733, 7.71, 9.966], [9.783, 2.59, 11.818], [5.884, 2.443, 5.44], [0.572, 2.988, 10.922], [0.564, 1.267, 5.355], [4.484, 1.748, 11.928], [8.22, 1.629, 8.24], [9.093, 5.916, 8.798], [4.158, 5.123, 10.308], [4.979, 0.571, 7.206], [3.121, 4.092, 7.623], [8.086, 7.51, 12.756], [0.535, 9.324, 9.765], [1.116, 0.433, 12.003], [8.508, 2.124, 5.201], [0.261, 4.323, 10.062], [9.2, 8.319, 5.818], [1.476, 8.243, 8.968], [8.0, 7.351, 5.212], [5.617, 1.061, 9.697], [5.835, 0.018, 8.459], [8.14, 6.746, 11.27], [1.862, 1.843, 8.718], [3.276, 1.653, 5.572], [4.405, 7.795, 8.994], [8.369, 2.033, 9.761], [3.213, 4.93, 9.005], [6.87, 6.112, 15.92], [10.319, 5.828, 9.843], [6.655, 3.498, 15.565], [1.055, 6.747, 9.401], [7.012, 6.582, 7.489], [5.441, 2.426, 15.8], [3.934, 6.487, 6.11], [3.008, 8.453, 9.496], [9.583, 1.3, 7.437], [5.411, 6.386, 5.416], [4.66, 1.943, 6.39], [0.157, 7.94, 5.168], [6.974, 6.236, 5.887], [9.716, 6.437, 11.221], [3.202, 1.873, 9.596], [8.638, 1.564, 11.279], [1.915, 0.639, 7.626], [9.534, 1.0, 5.834], [1.792, 3.168, 7.755], [2.84, 7.321, 5.251], [8.152, 7.243, 8.449], [7.395, 0.229, 8.052], [2.162, 9.77, 5.365], [4.149, 7.168, 7.552], [7.429, 4.682, 5.569], [3.195, 5.057, 6.335], [1.643, 8.293, 5.748], [5.609, 7.233, 13.88], [4.878, 6.612, 10.031], [9.048, 9.944, 5.567], [7.467, 2.858, 7.482], [7.333, 5.355, 11.288], [5.015, 3.721, 10.338], [6.872, 8.266, 13.702], [4.41, 3.12, 7.479], [1.981, 0.748, 5.981], [4.584, 2.125, 10.382], [0.665, 1.824, 9.775], [5.498, 8.992, 8.848], [1.89, 3.24, 11.776], [7.337, 3.072, 5.874], [9.196, 7.953, 7.421], [1.437, 8.235, 7.345], [0.144, 9.871, 11.264], [9.33, 1.067, 19.043], [9.073, 9.042, 17.447], [1.755, 0.524, 22.943], [0.003, 6.923, 23.367], [0.286, 6.935, 15.783], [1.759, 9.771, 21.359], [3.879, 0.476, 19.22], [5.256, 9.778, 21.355], [8.754, 0.526, 22.941], [5.256, 7.251, 21.556], [2.062, 9.794, 19.121], [5.255, 0.528, 22.939], [3.511, 8.444, 19.721], [5.442, 1.153, 14.868], [5.255, 2.001, 21.549], [5.265, 2.085, 19.259], [7.006, 8.365, 21.839], [7.006, 4.483, 23.312], [5.255, 5.778, 22.944], [0.007, 3.111, 21.841], [3.507, 4.482, 23.316], [0.134, 3.538, 19.654], [-0.042, 7.525, 17.901], [4.735, 0.36, 13.241], [3.563, 3.333, 19.668], [5.429, 8.727, 17.404], [1.181, 6.29, 12.971], [1.444, 0.768, 17.991], [0.006, 4.481, 23.312], [8.756, 7.246, 21.546], [1.708, 3.399, 17.573], [7.009, 6.925, 23.366], [1.883, 8.566, 17.439], [7.006, 3.115, 21.838], [1.756, 7.244, 21.553], [2.434, 8.198, 14.634], [3.504, 8.363, 21.843], [8.335, 4.536, 19.173], [7.006, 9.733, 23.314], [0.004, 9.73, 23.31], [6.969, 3.085, 19.755], [1.756, 1.994, 21.551], [9.124, 0.006, 11.286], [3.312, 5.768, 14.488], [3.503, 6.924, 23.371], [6.143, 6.867, 17.511], [8.757, 1.997, 21.551], [7.86, 8.603, 14.946], [1.272, 3.628, 14.589], [1.932, 4.479, 19.161], [3.505, 3.114, 21.841], [5.288, 5.222, 15.052], [6.768, 5.59, 18.83], [0.052, 2.18, 18.048], [1.755, 5.774, 22.944], [5.255, 4.529, 21.357], [3.505, 1.674, 23.367], [3.507, 9.732, 23.316], [8.439, 9.901, 19.296], [7.004, 1.675, 23.364], [8.753, 9.774, 21.356], [-0.11, 1.821, 16.01], [5.244, 9.441, 19.211], [8.756, 4.523, 21.355], [0.005, 1.672, 23.37], [9.439, 6.177, 18.795], [2.459, 6.972, 16.265], [6.651, 0.443, 19.174], [8.755, 5.777, 22.938], [8.941, 3.561, 17.453], [0.006, 8.36, 21.838], [1.758, 4.523, 21.36], [3.467, 9.392, 12.574], [5.562, 4.462, 13.256], [0.016, 9.456, 14.722], [4.156, 3.406, 15.492], [0.373, 8.622, 12.326], [4.348, 6.238, 16.804], [8.712, 3.0, 15.55], [8.763, 4.189, 13.965], [7.0, 8.404, 19.689], [2.205, 2.303, 15.79], [7.88, 1.175, 15.342], [7.296, 3.932, 12.653], [1.771, 9.912, 13.606], [6.27, 9.564, 12.971], [1.639, 6.157, 17.991], [5.31, 2.097, 17.35], [0.096, 8.762, 19.574], [2.919, 0.743, 14.44], [10.419, 7.454, 13.986], [2.155, 4.579, 13.2], [7.35, 1.994, 12.169], [3.654, 7.318, 12.941], [8.926, 10.095, 15.735]]}, "notes_on_the_results": {"known_limit": "Where our DFT code holds a lanthanide's 4f shell in the core, it uses pslibrary's PAW files with an added f projector. That projector was set by agreement with VASP, so a repeat in VASP isn't wholly independent. "}, "run_times": ["melt and quench of 2 cells with the learned potential PET-MAD, 64 runs (167 atoms): 2,134 to 5,450 s each on 4 vCPUs (AMD EPYC, Intel Xeon).", "r²SCAN relaxation in our DFT code, 127 runs (167 atoms): 148 to 1,973 s each on 16 vCPUs (AMD EPYC, Intel Xeon).", "HSE06 single point in our DFT code, 4 runs (167 atoms): 492 to 807 s each on 16 vCPUs (AMD EPYC)."]}